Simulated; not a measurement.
{"formula": "Sc4MgPd5", "space_group": "P4/mmm", "property": "plasma frequency and Fermi velocity", "method": {"name": "r²SCAN", "program": "The DFT code and BoltzTraP2 26.3.1", "known_error": "In our tests on 28 metals, its plasma frequencies missed the measured ones by 13% in the median and were mostly too high, most of all in the magnets Fe and FeSn, at 1.7 and 2.6 times the measured."}, "notes": ["BoltzTraP2 interpolated the bands from 304 irreducible k-points. The sums over the Fermi surface are at 300 K, without spin–orbit coupling. The plasma frequency is Drude's, unscreened. All electrons are taken to have one mean free path λ, which isn't calculated. Correlations that make electrons heavier are left out."], "values": {"plasma_frequency_eV": 5.45, "rms_fermi_velocity_1e5_m_per_s": 6.3, "resistivity_times_mean_free_path_1e-16_ohm_m2": 10.9, "lowest_plasma_frequency_eV": 4.97, "highest_plasma_frequency_eV": 5.68, "resistivity_times_mean_free_path_along_best_axis_1e-16_ohm_m2": 10.2, "resistivity_times_mean_free_path_along_worst_axis_1e-16_ohm_m2": 12.8}, "structure": {"cell": {"a": 3.279, "c": 16.243}, "sites": [["Sc", "2g", 0, 0, 0.1939], ["Sc", "2g", 0, 0, 0.3978], ["Mg", "1a", 0, 0, 0], ["Pd", "1d", 0.5, 0.5, 0.5], ["Pd", "2h", 0.5, 0.5, 0.0962], ["Pd", "2h", 0.5, 0.5, 0.2954]], "relaxed_in": "r²SCAN", "starting_structure": "a calculated one from the Alexandria database"}, "ground_state": {"method": "r²SCAN", "program": "dft", "energy_above_hull_meV_per_atom": 0, "magnetic_order": "none"}, "notes_on_the_results": {"notes": ["The plasma frequency is 5.68 eV in the ab plane and 4.97 along c, with a root mean square of 5.45. On their own k-mesh, these sums have 0.50 states per eV and atom at the Fermi level.", "The resistivity times λ is 10.2 × 10⁻¹⁶ Ω m² in the ab plane and 12.8 along c, with a harmonic mean of 10.9."]}, "run_times": {"this_property": ["r²SCAN single point with band energies (10 atoms, 288 k-points, bands at 56 k-points): 25 s on 4 vCPUs (AMD EPYC).", "r²SCAN single point with band energies, 4 runs (10 atoms, 288 k-points): from 11 s (bands at 128 k-points) to 22 s (bands at 320 k-points) on 16 vCPUs (AMD EPYC), summing to 69 s.", "BoltzTraP2, band interpolation and Boltzmann transport, 3 runs (10 atoms, 7 bands): from 9 s (304 irreducible k-points) to 11 s (128 irreducible k-points) on 4 vCPUs (AMD EPYC), summing to 30 s.", "Together these used 22 vCPU-minutes."]}}